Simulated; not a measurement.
{"formula": "Sr2ZnGe2OS6", "space_group": "P-42_1m", "property": "effective masses", "method": {"name": "r²SCAN without spin–orbit coupling or phonons, as the bare bands' conductivity masses, averaged over each edge's carriers at 300 K", "program": "The DFT code and BoltzTraP2 26.3.1", "known_error": "In our tests against HSE06 with spin–orbit coupling, r²SCAN's mean masses were 8% off for the electrons of 12 semiconductors and 13% off for the holes of nine, which were mostly too light."}, "notes": ["A carrier's mass is the harmonic mean over directions.", "The distance to the next band is the least at one k-point, among the states within 0.1 eV of the edge.", "The remaining notes are on the crystal's structure and ground state.", "The gap in r²SCAN is typically 20 to 30% too narrow, by our tests."], "structure": {"cell": {"a": 9.443, "c": 6.205}, "sites": [["Sr", "4e", 0.1584, 0.6584, 0.4998], ["Zn", "2a", 0, 0, 0], ["Ge", "4e", 0.3735, 0.8735, 0.0768], ["O", "2c", 0, 0.5, 0.8047], ["S", "4e", 0.3658, 0.8658, 0.7306], ["S", "8f", 0.0625, 0.1759, 0.7568]], "relaxed_in": "r²SCAN", "starting_structure": "a measured one from the Crystallography Open Database"}, "values": {"electron_mass_mₑ": 0.32, "electron_masses_by_direction_mₑ": {"in the ab plane": 0.31, "along c": 0.34}, "electron_density_of_states_mass_mₑ": 0.3, "effective_density_of_conduction_states_at_300_K_per_cm3": 4.2e+18, "conduction_bottom_at": "Γ", "distance_to_the_next_conduction_band_eV": 0.37, "hole_mass_mₑ": 2.3, "hole_masses_by_direction_mₑ": {"in the ab plane": 1.9, "along c": 4.5}, "hole_density_of_states_mass_mₑ": 5.3, "effective_density_of_valence_states_at_300_K_per_cm3": 3e+20, "valence_top_at": "M", "distance_to_the_next_valence_band_eV": 0.0}, "ground_state": {"method": "r²SCAN", "program": "dft", "energy_above_hull_meV_per_atom": 0, "magnetic_order": "none"}, "notes_on_the_results": {"notes": ["Two bands meet at the valence top."]}, "run_times": {"this_property": ["r²SCAN single point with band energies, 6 runs (24 atoms, 16 k-points): from 14 s (bands at 18 k-points) to 71 s (bands at 320 k-points) on 16 vCPUs (AMD EPYC), summing to 5.0 min.", "BoltzTraP2, band interpolation and Boltzmann transport (24 atoms, 10 bands, 455 irreducible k-points): 9 s on 4 vCPUs (Intel Xeon).", "Together these used 81 vCPU-minutes."]}}